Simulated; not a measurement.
{"formula": "Cu3RhF9", "space_group": "Cc", "property": "relaxed structure and formation energy", "method": {"name": "r²SCAN+U (U = 3 eV on Cu)", "program": "dft", "known_error": "On oxides, oxysalts and halides of mono- and divalent Cu in our tests, each left out of the fit of its elements' energies, it missed measured formation enthalpies by 0.02 eV per atom on average. Its competing phases and elements may have used any of our builds. Put on one zero, their energies agreed within 0.13 meV per atom in nine of ten, but about one magnetic run in fifty ended in another state."}, "notes": ["DFT took every step of the relaxation. No distortion of lower symmetry was looked for, except any that an order of spins or orbitals brings, so the crystal may be unstable against one.", "The hull is built from a list of measured and predicted phases of these elements, in the same method. Most of those were relaxed by a learned potential and then loosely by DFT, which in a few left the potential's cell as it was.", "The energies of the metals with a U, and of O₂, F₂ and Cl₂, each have a shift that is fitted to measured formation enthalpies.", "A label such as Cu1 counts that element's sites, in the structure's order.", "The formation energy is relative to Cu's fitted energy, fcc Rh and F₂'s fitted energy.", "Our list of phases has no other structure of this formula, so none was compared.", "In our tests on five chlorides and bromides, the gap in r²SCAN with a U was up to 1.5 eV too narrow. We have tested no fluoride, whose gap may be several eV too narrow.", "r²SCAN+U can choose the wrong magnetic order, or give one to a crystal that really has none.", "Where Cu is beyond divalent, the gap and the moments can be false: r²SCAN with a U gave both to LaCuO₃, whose films are paramagnetic metals (Wang et al., arXiv:2504.07369, 2025)."], "caution": "Some of these results are doubtful; see the notes after them.", "values": {"formation_energy_eV_per_atom": -1.74, "energy_above_hull_meV_per_atom": 122, "band_gap_eV": 1.4, "gap_is_direct": false, "least_direct_gap_eV": 1.41, "density_g_per_cm3": 4.71, "volume_Å3_per_atom": 12.6, "magnetic_order": "ferrimagnetic", "kind_of_order_is_decided_in_this_method": false, "net_moment_μB_per_formula_unit": 1.0, "dimensions_of_bonding": 3, "is_polar": true, "nearest_neighbours_Å": {"Cu–F": 1.82, "Rh–F": 1.95}, "neighbours": {"Cu1": "4 F (2 at 1.82, 1 at 1.94 and 1 at 1.98 Å) [CuF₄ square, angles 85 to 93°]", "Cu2": "6 F (5 at 1.85 to 2.17 and 1 at 2.63 Å) [1 more F at 3.13 Å]", "Cu3": "6 F (4 at 1.84 to 2.05 and 2 at 2.34 to 2.44 Å) [CuF₆ octahedron, uneven bonds, angles 75 to 101°]", "Rh": "6 F at 1.95 to 2.03 Å [RhF₆ octahedron, angles 79 to 101°]", "F1 and F8": "2 Cu at 1.82 to 1.85 Å (123 to 132° apart)", "F2": "2 Cu at 1.98 and 2.17 Å and 1 Rh at 2.00 Å", "F3 and F6": "1 Rh at 1.95 to 1.98 Å and 1 Cu at 1.98 to 2.05 Å (Rh–F–Cu 137 to 142°)", "F4 and F5": "2 Cu (1 at 1.89 to 1.93 and 1 at 2.44 to 2.63 Å) and 1 Rh at 2.00 to 2.03 Å", "F7": "2 Cu at 1.94 and 2.34 Å and 1 Rh at 1.98 Å", "F9": "2 Cu at 1.92 and 2.02 Å (162° apart)"}, "shortest_distances_of_other_pairs_Å": {"Cu–Rh": 3.14, "Cu–Cu": 3.23}, "lowest_mixture_of_other_formulas": [{"formula": "CuF2", "space_group": "P2_1/c", "share_of_atoms": 0.692, "formation_energy_eV_per_atom": -1.878, "structure_is_from": "the Materials Project"}, {"formula": "RhF3", "space_group": "R-3c", "share_of_atoms": 0.308, "formation_energy_eV_per_atom": -1.827, "structure_is_from": "the Materials Project"}], "energy_above_that_mixture_meV_per_atom": 122}, "structure": {"cell": {"a": 16.383, "b": 4.708, "c": 10.666, "beta": 127.22}, "sites": [["Cu", "4a", 0, 0.015, 0], ["Cu", "4a", 0.125, 0.2973, 0.3939], ["Cu", "4a", 0.3685, 0.2053, 0.1103], ["Rh", "4a", 0.2488, 0.2775, 0.2564], ["F", "4a", 0.0677, 0.0232, 0.9133], ["F", "4a", 0.1268, 0.0819, 0.216], ["F", "4a", 0.1526, 0.4504, 0.589], ["F", "4a", 0.2291, 0.5016, 0.3991], ["F", "4a", 0.2659, 0.0434, 0.1176], ["F", "4a", 0.3428, -0.0069, 0.9217], ["F", "4a", 0.3684, 0.477, 0.2935], ["F", "4a", 0.4375, 0.5057, 0.5942], ["F", "4a", 0.4863, -0.0117, 0.2684]], "relaxed_in": "r²SCAN+U (U = 3 eV on Cu)", "before_relaxation": {"source": "a calculated one from the Alexandria database", "space_group": "Cc", "cell": {"a": 16.68, "b": 4.902, "c": 10.954, "beta": 126.98}, "sites": [["Cu", "4a", 0, 0.0191, 0], ["Cu", "4a", 0.1228, 0.3152, 0.3919], ["Cu", "4a", 0.373, 0.1956, 0.1058], ["Rh", "4a", 0.2497, 0.2545, 0.2515], ["F", "4a", 0.0662, 0.0016, 0.9127], ["F", "4a", 0.1283, 0.0636, 0.2078], ["F", "4a", 0.1585, 0.4799, 0.5886], ["F", "4a", 0.2299, 0.4703, 0.3887], ["F", "4a", 0.2692, 0.0387, 0.1149], ["F", "4a", 0.3408, 0.0107, 0.9146], ["F", "4a", 0.3706, 0.4473, 0.2937], ["F", "4a", 0.4343, 0.4972, 0.5882], ["F", "4a", 0.4964, 0.0018, 0.2522]]}}, "notes_on_the_results": {"notes": ["Through its 4 F, Cu1 shares corners with 4 Cu (Cu–F–Cu 113 to 132°) and 2 Rh. Through their 6 F, Cu2 and Cu3 each share an edge with 1 Rh, and corners with 5 Cu (Cu–F–Cu 113 to 162°) and 2 Rh. Through its 6 F, Rh shares edges with 2 Cu, and corners with 6 Cu.", "Started from a learned potential's guess instead, DFT ends with 22 of the 26 atoms over 0.15 Å from the places that are given, by up to 0.60 Å for Cu, in a cell that is strained by up to 4%. That is 40 meV lower for all 26 atoms together, though on another k-mesh.", "The magnetic order is undecided, since the lowest states are too close to rank with confidence.", "The gap depends on the order: in r²SCAN+U and on the same k-points, another state, with opposed spins and no net moment, has a gap that is 0.08 eV wider.", "Occupations of the d shells' natural orbitals, out of 1 for each spin, with U = 3 eV on Cu: Cu1, majority 1.00, 0.99 × 3, 0.98 and minority 1.00 × 2, 0.99, 0.98, 0.24; Cu2, majority 1.00, 0.99 × 4 and minority 1.00, 0.99 × 3, 0.19; Cu3, majority 1.00, 0.99 × 4 and minority 1.00 × 2, 0.99 × 2, 0.19.", "The electrons with a U may settle in several states, and this is the lowest that a search found in this cell.", "The band gap is indirect, from the zone-boundary point k = (1, 0, 0) to a point near k = (0.97, 0.43, 0). Both edges of the gap belong to the minority spin. The least direct gap within one spin lies at the zone-boundary point k = (0.5, 0.5, 0). Here k is in the reciprocal axes of the conventional cell."]}, "run_times": {"relaxation_and_ground_state": ["The learned potential PET-MAD, first guess at the structure, which DFT may not use (26 atoms): 20 s on 4 vCPUs (AMD EPYC).", "r²SCAN+U single point, 72 runs (spin-polarised): from 15 s (26 atoms, 36 k-points, light settings) to 3.3 min (52 atoms, 72 k-points) on 16 vCPUs, summing to 39 min.", "r²SCAN+U single point, 6 runs (26 atoms, light settings): from 25 s (36 k-points) to 46 s (24 k-points, spin-polarised) on 4 vCPUs (AMD EPYC), summing to 3.4 min.", "r²SCAN+U search for the lowest filling of the orbitals, 4 runs (26 atoms, spin-polarised, light settings): from 51 s (12 k-points) to 9.5 min (10 k-points) on 4 vCPUs (AMD EPYC), summing to 20 min.", "r²SCAN+U relaxation, 3 runs (26 atoms, spin-polarised): from 27 s (24 k-points, 6 steps) to 89 s (36 k-points, 12 steps) on 16 vCPUs (AMD EPYC), summing to 3.3 min.", "r²SCAN+U single point with band energies, 3 runs (26 atoms, 144 k-points, spin-polarised): from 57 s (bands at 44 k-points) to 71 s (bands at 15 k-points) on 16 vCPUs (AMD EPYC), summing to 3.3 min.", "Together these used 14 vCPU-hours."]}}